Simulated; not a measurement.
{"subject": "A step of wet etching: the Si–O bond of SiF₃–OSn(OH)₃, attacked in water by F⁻, with 3 further water molecules", "context": "The cluster is a free molecule that stands for one site of a silicate of Sn, with no lattice to hold it. A metal starts with at most four neighbours here, fewer than it has in many solids, and so may react far more easily than its film. Its levels include its uptake of water, which is taken to be fast, so they aren't like for like with a nonmetal's. It can take up only the case's own few waters, which it shares with any second metal, so it may still have too few. The etchant is met in ammonium fluoride and buffered HF. Clusters and etchants are crossed systematically, so this needn't be a workable etch, and one step's rate isn't a film's etch rate.", "cluster_smiles": "[OH][Sn]([OH])([OH])[O:2][Si:1](F)(F)F", "etchant_smiles": "[F-:3]", "numbered_atoms": "1 is the centre, 2 leaves it, and 3 or an atom like it attacks. Protons on N, O, S and halogens are free to move, so the names are of the starting forms.", "total_charge": -1, "method": {"search": "A learned potential (OrbMol-v2), with a correction for the solvent that we fitted to DFT, searched at random for the complexes, intermediates and saddles, with protons passing directly or by way of the other molecules. It kept only paths on which the named etchant breaks the named bond, though a water may bind the centre too, and which leave the cluster's other bonds whole. So an attack by another of the molecules, on another bond or on a capping group may be faster. It also left out structures with a further bridge to a metal, which can be much lower. Most of that search ran on a quicker network that we taught to copy the potential, which then refined the lowest. A second search tried more of the waters on each metal, and other ways of sharing them and their protons, at the minima and saddles of the likelier paths, and a third did so again at those that then seemed to decide the barrier. DFT converged those that seemed clearly lower, and ωB97M-V chose among them. B3LYP-D4 binds each of a metal's ligands about 10 kJ/mol more weakly than ωB97M-V. That, and its liking for H₃O⁺, were then allowed for in choosing those forms, the paths and the side wells. All structures are closed shells, so no path by way of radicals, or of the solid's own electrons and holes, was searched.", "structures_and_vibrations": "B3LYP-D4 in PySCF, in a C-PCM continuum of water with SMD's radii (but at least 2 Å for metals), then converged the lowest candidates, followed each saddle downhill to both its ends by relaxations in short steps, and gave the vibrations, by differences of its forces. Its basis is def2-SVP on H to F, and def2-TZVP on heavier atoms without the main groups' f functions, with diffuse functions on N, chalcogens and halogens. Every structure, vibration and energy here is from DFT or beyond. ", "energies": "Final energies are single points by PySCF, in the def2-TZVPD basis with density fitting, in SMD's continuum of water at 25 °C, with SMD18's radii for Br and I and at least 2 Å for each metal. Elements past Kr have def2's scalar-relativistic core potentials, and there is no other relativity, no spin–orbit coupling and no counterpoise correction. The second continuum is C-PCM, with 1.2 times the van der Waals radii (1.32 Å for H, and at least 2.4 Å for metals) and no surface tensions. The values in a vacuum are on the same structures. There most ions with two or more negative charges don't bind their last electrons, which only the basis holds in. CCSD(T) is a composite estimate of its basis limit in a vacuum, with ωB97M-V's solvation energy added: Hartree–Fock in quadruple zeta, MP2's correlation extrapolated from triple and quadruple zeta (both by PySCF), and Psi4's DLPNO-CCSD(T) less its local MP2 in triple zeta, with its normal cut-offs, but for a tight one on pairs and looser ones on triples. The bases are jun-cc-pV(n+d)Z for H, B to F and Al to Cl, cc-pwCVnZ for the d block, and aug-cc-pwCVnZ less its highest diffuse shell for the heavier p block, with core potentials from Cu on. The d block's outer cores and the heavier p block's d shells are correlated, and other cores are frozen. On 14 small reactions of ours, the local approximation was 0.014 eV (0.6% of their mean size) from canonical CCSD(T) on average, and at most 0.04 eV (3%), and bound every complex a little too weakly.", "charges_and_bond_orders": "Charges, Wiberg's bond orders (both in intrinsic atomic orbitals) and frontier levels are ωB97M-V's in SMD. Atoms are numbered by their lines in that point's own structure, and angles are in degrees.", "free_energies": "A free energy adds to each method's energy the zero-point and thermal terms of a rigid rotor and harmonic oscillator, with Grimme's free-rotor entropy for soft modes, at 1 mol/L. Each state is the lowest arrangement that was found for it, with no symmetry number or entropy of conformers, so values are for one bond. Changes of conformer and of hydrogen bonds, the moves of protons away from an intermediate's centre or within the reactants' and products' complexes, and a metal's uptake of water are all taken to be fast.", "barriers_and_rates": "The barrier is the largest rise in free energy along the path, from the separate reactants, their complex, or any intermediate that is reached before that rise's top. B3LYP-D4, with estimated thermal terms, judges which minima off the path are so reached. But where such a minimum seemed deep enough to raise the barrier, and its way in lay within about 30 kJ/mol of that top, ωB97M-V at 25 °C settles it for all methods. Every method's barrier is along the path that is lowest by ωB97M-V, which needn't be its own lowest. Rates are Eyring's, with no tunnelling or recrossing. The continuum is that of pure water at 25 °C at every temperature, which is a rough stand-in for a hot or concentrated bath, and its own entropy is counted in the energy. Bringing molecules together costs a gas's entropy here, so a barrier from the separate reactants probably grows too fast with temperature, by roughly 15 kJ/mol in 100 K, and these rates give no reliable activation energy."}, "known_errors": "These calculations missed their check against measurements, in every method. On 31 measured rates of molecules in water, ωB97M-V's barriers are 13 kJ/mol (17%) off on average, which is over a hundredfold in rate. It orders 49 of 53 clearly different pairs of molecules' rates rightly, but its differences are about as far off as the measured ones are large. Against 19 etch rates of Si, Ge and their compounds, each taken as one site's barrier, it's 27 kJ/mol (30%) off, and orders only 16 of 21 clear pairs rightly, so it doesn't predict selectivities. Its 22 activation energies are 30 kJ/mol (51%) too low on average. No molecule tested an oxidation, fluoride's attack on Si, or any bond of Si or Ge but Si–O, and nothing tested HfO₂, ZrO₂, a low-k film or any III–V compound but AlN. For Si–O bonds, ωB97M-V's barriers are 13 kJ/mol (19%) too high on average for four methylsiloxanes with H₃O⁺ and OH⁻, but 30 (30%) too low against six etch rates of silica. In our own tests, three new searches in place of the one, with an earlier and less thorough way of following them up, moved 102 barriers by 4 kJ/mol (6%) on average, 13 of them by over 10, and by at most 26. Converging and vibrating the structures again in a triple-zeta basis on every atom moved 21 smaller cases' barriers by 1.2 kJ/mol (1.4%) on average, and by at most 4. The forces leave out the grid's response. Adding it, on a finer grid, moved 34 structures' free energies by 0.3 kJ/mol on average (0.4% of a typical barrier), and by at most 3.", "separate_reactants": {"about": "The zero of every level is the cluster alone at 1 mol/L, and the etchant together with its waters at 1 mol/L, each in the continuum. Its metal has taken up no more water there, so the other levels include any that it then binds.", "cluster": {"centre": "Si6", "centre's_charge": 2.13, "centre's_neighbours": [{"atoms": "Si6–O5", "group": "O(Sn), which leaves", "length_ang": 1.573, "bond_order": 0.87, "charge": -1.03, "hydrogen_bonds_accepted": 0}, {"atoms": "Si6–F7", "group": "F", "length_ang": 1.59, "bond_order": 0.65, "charge": -0.57, "hydrogen_bonds_accepted": 0, "angle_from_the_leaving_atom": 112}, {"atoms": "Si6–F8", "group": "F", "length_ang": 1.59, "bond_order": 0.65, "charge": -0.57, "hydrogen_bonds_accepted": 0, "angle_from_the_leaving_atom": 113}, {"atoms": "Si6–F9", "group": "F", "length_ang": 1.591, "bond_order": 0.65, "charge": -0.57, "hydrogen_bonds_accepted": 0, "angle_from_the_leaving_atom": 113}], "highest_filled_eV": -11.741, "lowest_empty_eV": -0.347, "imaginary_modes_counted_as_real_per_cm": ["26i"]}, "etchant_with_its_waters": {"molecules": "F⁻ + 3 H₂O", "highest_filled_eV": -11.043, "imaginary_modes_counted_as_real_per_cm": ["44i"]}}, "mechanism": "associative: the centre takes a new group, and the bond breaks afterwards", "lowest_path_found": [{"point": "the reactants' complex", "molecules": "SiSnH₇O₆F₃ + F⁻ + H₂O", "free_energy_at_25_C_kJ_per_mol": {"ωB97M-V": -46.7, "PBE0-D3(BJ)": -36.4, "r²SCAN-D4": -59.4, "LC-ωPBE-D3(BJ)": -39.4, "ωB97M-V in C-PCM": -62.8}, "energy_without_thermal_terms_by_ωB97M-V_kJ_per_mol": -126.4, "centre": "Si6", "centre's_charge": 2.08, "centre's_neighbours": [{"atoms": "Si6–O5", "group": "O(Sn), which leaves", "length_ang": 1.562, "bond_order": 0.93, "charge": -1.05, "hydrogen_bonds_accepted": 0}, {"atoms": "Si6–F7", "group": "F", "length_ang": 1.597, "bond_order": 0.63, "charge": -0.58, "hydrogen_bonds_accepted": 0, "angle_from_the_leaving_atom": 116}, {"atoms": "Si6–F8", "group": "F", "length_ang": 1.599, "bond_order": 0.63, "charge": -0.58, "hydrogen_bonds_accepted": 0, "angle_from_the_leaving_atom": 114}, {"atoms": "Si6–F9", "group": "F", "length_ang": 1.598, "bond_order": 0.64, "charge": -0.58, "hydrogen_bonds_accepted": 0, "angle_from_the_leaving_atom": 112}]}, {"point": "saddle 1", "what": "Between the two ends of its descents, Si6–F10 forms.", "unstable_mode_per_cm": "163i", "that_mode_mostly_changes": ["Si6–F10"], "free_energy_at_25_C_kJ_per_mol": {"ωB97M-V": -37.9, "PBE0-D3(BJ)": -20.9, "r²SCAN-D4": -47.3, "LC-ωPBE-D3(BJ)": -26.0, "ωB97M-V in C-PCM": -50.3}, "energy_without_thermal_terms_by_ωB97M-V_kJ_per_mol": -127.7, "centre": "Si6", "centre's_charge": 2.04, "centre's_neighbours": [{"atoms": "Si6–O5", "group": "O(Sn), which leaves", "length_ang": 1.579, "bond_order": 0.88, "charge": -1.05, "hydrogen_bonds_accepted": 0}, {"atoms": "Si6–F7", "group": "F", "length_ang": 1.606, "bond_order": 0.62, "charge": -0.58, "hydrogen_bonds_accepted": 0, "angle_from_the_leaving_atom": 121}, {"atoms": "Si6–F8", "group": "F", "length_ang": 1.606, "bond_order": 0.62, "charge": -0.58, "hydrogen_bonds_accepted": 0, "angle_from_the_leaving_atom": 119}, {"atoms": "Si6–F9", "group": "F", "length_ang": 1.636, "bond_order": 0.58, "charge": -0.61, "hydrogen_bonds_accepted": 0, "angle_from_the_leaving_atom": 104}, {"atoms": "Si6–F10", "group": "F", "length_ang": 2.293, "bond_order": 0.19, "charge": -0.64, "hydrogen_bonds_accepted": 2, "angle_from_the_leaving_atom": 85}]}, {"point": "intermediate 1", "what": "an adduct", "molecules": "SiSnH₇O₆F₄⁻ + H₂O", "free_energy_at_25_C_kJ_per_mol": {"ωB97M-V": -59.6, "PBE0-D3(BJ)": -40.2, "r²SCAN-D4": -65.2, "LC-ωPBE-D3(BJ)": -46.5, "ωB97M-V in C-PCM": -72.8}, "energy_without_thermal_terms_by_ωB97M-V_kJ_per_mol": -154.9, "centre": "Si6", "centre's_charge": 2.01, "centre's_neighbours": [{"atoms": "Si6–O5", "group": "O(Sn), which leaves", "length_ang": 1.617, "bond_order": 0.79, "charge": -1.06, "hydrogen_bonds_accepted": 0}, {"atoms": "Si6–F7", "group": "F", "length_ang": 1.719, "bond_order": 0.49, "charge": -0.63, "hydrogen_bonds_accepted": 1, "angle_from_the_leaving_atom": 93}, {"atoms": "Si6–F8", "group": "F", "length_ang": 1.749, "bond_order": 0.46, "charge": -0.62, "hydrogen_bonds_accepted": 1, "angle_from_the_leaving_atom": 94}, {"atoms": "Si6–F9", "group": "F", "length_ang": 1.635, "bond_order": 0.59, "charge": -0.6, "hydrogen_bonds_accepted": 0, "angle_from_the_leaving_atom": 120}, {"atoms": "Si6–F10", "group": "F", "length_ang": 1.64, "bond_order": 0.58, "charge": -0.61, "hydrogen_bonds_accepted": 0, "angle_from_the_leaving_atom": 124}]}, {"point": "saddle 2", "what": "Between the two ends of its descents, H19 moves from O13 to O11 and H21 moves from O11 to O5.", "unstable_mode_per_cm": "477i", "that_mode_mostly_changes": ["O5–H21", "O11–H21", "O13–H19"], "free_energy_at_25_C_kJ_per_mol": {"ωB97M-V": -30.9, "PBE0-D3(BJ)": -21.3, "r²SCAN-D4": -49.6, "LC-ωPBE-D3(BJ)": -23.9, "ωB97M-V in C-PCM": -42.0}, "energy_without_thermal_terms_by_ωB97M-V_kJ_per_mol": -115.5, "centre": "Si6", "centre's_charge": 2.03, "centre's_neighbours": [{"atoms": "Si6–O5", "group": "O(Sn), which leaves", "length_ang": 1.643, "bond_order": 0.74, "charge": -0.97, "hydrogen_bonds_accepted": 1}, {"atoms": "Si6–F7", "group": "F", "length_ang": 1.694, "bond_order": 0.52, "charge": -0.65, "hydrogen_bonds_accepted": 0, "angle_from_the_leaving_atom": 93}, {"atoms": "Si6–F8", "group": "F", "length_ang": 1.638, "bond_order": 0.59, "charge": -0.6, "hydrogen_bonds_accepted": 0, "angle_from_the_leaving_atom": 120}, {"atoms": "Si6–F9", "group": "F", "length_ang": 1.639, "bond_order": 0.59, "charge": -0.6, "hydrogen_bonds_accepted": 0, "angle_from_the_leaving_atom": 121}, {"atoms": "Si6–F10", "group": "F", "length_ang": 1.73, "bond_order": 0.47, "charge": -0.61, "hydrogen_bonds_accepted": 1, "angle_from_the_leaving_atom": 93}], "other_changing_bonds": [{"atoms": "O5–H21", "length_ang": 1.316, "bond_order": 0.32}, {"atoms": "O11–H19", "length_ang": 1.064, "bond_order": 0.59}, {"atoms": "O11–H21", "length_ang": 1.13, "bond_order": 0.5}, {"atoms": "O13–H19", "length_ang": 1.437, "bond_order": 0.25}]}, {"point": "intermediate 2", "what": "an adduct", "molecules": "SiSnH₇O₆F₄⁻ + H₂O", "free_energy_at_25_C_kJ_per_mol": {"ωB97M-V": -54.3, "PBE0-D3(BJ)": -38.6, "r²SCAN-D4": -63.0, "LC-ωPBE-D3(BJ)": -42.3, "ωB97M-V in C-PCM": -67.5}, "energy_without_thermal_terms_by_ωB97M-V_kJ_per_mol": -144.5, "centre": "Si6", "centre's_charge": 2.06, "centre's_neighbours": [{"atoms": "Si6–O5", "group": "OH(Sn), which leaves", "length_ang": 1.678, "bond_order": 0.66, "charge": -0.87, "hydrogen_bonds_accepted": 0}, {"atoms": "Si6–F7", "group": "F", "length_ang": 1.681, "bond_order": 0.53, "charge": -0.64, "hydrogen_bonds_accepted": 0, "angle_from_the_leaving_atom": 91}, {"atoms": "Si6–F8", "group": "F", "length_ang": 1.632, "bond_order": 0.6, "charge": -0.6, "hydrogen_bonds_accepted": 0, "angle_from_the_leaving_atom": 121}, {"atoms": "Si6–F9", "group": "F", "length_ang": 1.63, "bond_order": 0.6, "charge": -0.6, "hydrogen_bonds_accepted": 0, "angle_from_the_leaving_atom": 121}, {"atoms": "Si6–F10", "group": "F", "length_ang": 1.706, "bond_order": 0.49, "charge": -0.6, "hydrogen_bonds_accepted": 1, "angle_from_the_leaving_atom": 90}]}, {"point": "saddle 3", "what": "Between the two ends of its descents, Si6–O11 forms.", "unstable_mode_per_cm": "89i", "that_mode_mostly_changes": ["Si6–O11"], "free_energy_at_25_C_kJ_per_mol": {"ωB97M-V": -39.8, "PBE0-D3(BJ)": -18.7, "r²SCAN-D4": -44.6, "LC-ωPBE-D3(BJ)": -25.6, "ωB97M-V in C-PCM": -50.4}, "energy_without_thermal_terms_by_ωB97M-V_kJ_per_mol": -127.2, "centre": "Si6", "centre's_charge": 2.05, "centre's_neighbours": [{"atoms": "Si6–O5", "group": "OH(Sn), which leaves", "length_ang": 1.711, "bond_order": 0.61, "charge": -0.84, "hydrogen_bonds_accepted": 0}, {"atoms": "Si6–F7", "group": "F", "length_ang": 1.676, "bond_order": 0.54, "charge": -0.63, "hydrogen_bonds_accepted": 0, "angle_from_the_leaving_atom": 89}, {"atoms": "Si6–F8", "group": "F", "length_ang": 1.69, "bond_order": 0.51, "charge": -0.6, "hydrogen_bonds_accepted": 1, "angle_from_the_leaving_atom": 88}, {"atoms": "Si6–F9", "group": "F", "length_ang": 1.626, "bond_order": 0.59, "charge": -0.6, "hydrogen_bonds_accepted": 0, "angle_from_the_leaving_atom": 109}, {"atoms": "Si6–F10", "group": "F", "length_ang": 1.638, "bond_order": 0.6, "charge": -0.6, "hydrogen_bonds_accepted": 0, "angle_from_the_leaving_atom": 145}, {"atoms": "Si6–O11", "group": "OH₂", "length_ang": 2.995, "bond_order": 0.06, "charge": -0.82, "hydrogen_bonds_accepted": 0, "angle_from_the_leaving_atom": 73}]}, {"point": "intermediate 3", "what": "an adduct", "molecules": "SiSnH₉O₇F₄⁻", "free_energy_at_25_C_kJ_per_mol": {"ωB97M-V": -74.9, "PBE0-D3(BJ)": -54.5, "r²SCAN-D4": -82.7, "LC-ωPBE-D3(BJ)": -65.7, "ωB97M-V in C-PCM": -87.8}, "energy_without_thermal_terms_by_ωB97M-V_kJ_per_mol": -168.2, "centre": "Si6", "centre's_charge": 1.99, "centre's_neighbours": [{"atoms": "Si6–O5", "group": "OH(Sn), which leaves", "length_ang": 1.817, "bond_order": 0.48, "charge": -0.85, "hydrogen_bonds_accepted": 0}, {"atoms": "Si6–F7", "group": "F", "length_ang": 1.713, "bond_order": 0.47, "charge": -0.61, "hydrogen_bonds_accepted": 1, "angle_from_the_leaving_atom": 89}, {"atoms": "Si6–F8", "group": "F", "length_ang": 1.679, "bond_order": 0.53, "charge": -0.64, "hydrogen_bonds_accepted": 0, "angle_from_the_leaving_atom": 177}, {"atoms": "Si6–F9", "group": "F", "length_ang": 1.678, "bond_order": 0.54, "charge": -0.64, "hydrogen_bonds_accepted": 0, "angle_from_the_leaving_atom": 90}, {"atoms": "Si6–F10", "group": "F", "length_ang": 1.686, "bond_order": 0.52, "charge": -0.65, "hydrogen_bonds_accepted": 0, "angle_from_the_leaving_atom": 90}, {"atoms": "Si6–O11", "group": "OH₂", "length_ang": 1.86, "bond_order": 0.42, "charge": -0.72, "hydrogen_bonds_accepted": 0, "angle_from_the_leaving_atom": 88}]}, {"point": "saddle 4", "what": "Between the two ends of its descents, H22 moves from O11 to O13.", "unstable_mode_per_cm": "516i", "that_mode_mostly_changes": ["O13–H22", "O11–H22"], "free_energy_at_25_C_kJ_per_mol": {"ωB97M-V": -76.6, "PBE0-D3(BJ)": -58.4, "r²SCAN-D4": -87.2, "LC-ωPBE-D3(BJ)": -69.6, "ωB97M-V in C-PCM": -90.0}, "energy_without_thermal_terms_by_ωB97M-V_kJ_per_mol": -163.7, "note": "By ωB97M-V, with the thermal terms, it lies under a neighbouring minimum, and so is no barrier from that side.", "centre": "Si6", "centre's_charge": 1.98, "centre's_neighbours": [{"atoms": "Si6–O5", "group": "OH(Sn), which leaves", "length_ang": 1.822, "bond_order": 0.47, "charge": -0.84, "hydrogen_bonds_accepted": 0}, {"atoms": "Si6–F7", "group": "F", "length_ang": 1.736, "bond_order": 0.46, "charge": -0.61, "hydrogen_bonds_accepted": 1, "angle_from_the_leaving_atom": 89}, {"atoms": "Si6–F8", "group": "F", "length_ang": 1.685, "bond_order": 0.53, "charge": -0.64, "hydrogen_bonds_accepted": 0, "angle_from_the_leaving_atom": 176}, {"atoms": "Si6–F9", "group": "F", "length_ang": 1.687, "bond_order": 0.53, "charge": -0.64, "hydrogen_bonds_accepted": 0, "angle_from_the_leaving_atom": 90}, {"atoms": "Si6–F10", "group": "F", "length_ang": 1.688, "bond_order": 0.52, "charge": -0.65, "hydrogen_bonds_accepted": 0, "angle_from_the_leaving_atom": 89}, {"atoms": "Si6–O11", "group": "OH₂", "length_ang": 1.811, "bond_order": 0.48, "charge": -0.78, "hydrogen_bonds_accepted": 0, "angle_from_the_leaving_atom": 87}], "other_changing_bonds": [{"atoms": "O11–H22", "length_ang": 1.199, "bond_order": 0.42}, {"atoms": "O13–H22", "length_ang": 1.21, "bond_order": 0.41}]}, {"point": "intermediate 4", "what": "an adduct", "molecules": "SiSnH₉O₇F₄⁻", "free_energy_at_25_C_kJ_per_mol": {"ωB97M-V": -73.0, "PBE0-D3(BJ)": -52.5, "r²SCAN-D4": -80.1, "LC-ωPBE-D3(BJ)": -63.7, "ωB97M-V in C-PCM": -84.6}, "energy_without_thermal_terms_by_ωB97M-V_kJ_per_mol": -168.5, "centre": "Si6", "centre's_charge": 1.97, "centre's_neighbours": [{"atoms": "Si6–O5", "group": "OH(Sn), which leaves", "length_ang": 1.873, "bond_order": 0.43, "charge": -0.84, "hydrogen_bonds_accepted": 0}, {"atoms": "Si6–F7", "group": "F", "length_ang": 1.732, "bond_order": 0.46, "charge": -0.61, "hydrogen_bonds_accepted": 1, "angle_from_the_leaving_atom": 88}, {"atoms": "Si6–F8", "group": "F", "length_ang": 1.696, "bond_order": 0.51, "charge": -0.65, "hydrogen_bonds_accepted": 0, "angle_from_the_leaving_atom": 89}, {"atoms": "Si6–F9", "group": "F", "length_ang": 1.688, "bond_order": 0.53, "charge": -0.65, "hydrogen_bonds_accepted": 0, "angle_from_the_leaving_atom": 177}, {"atoms": "Si6–F10", "group": "F", "length_ang": 1.697, "bond_order": 0.52, "charge": -0.65, "hydrogen_bonds_accepted": 0, "angle_from_the_leaving_atom": 86}, {"atoms": "Si6–O11", "group": "OH", "length_ang": 1.76, "bond_order": 0.54, "charge": -0.86, "hydrogen_bonds_accepted": 1, "angle_from_the_leaving_atom": 89}]}, {"point": "saddle 5", "what": "Between the two ends of its descents, Si6–O5 breaks.", "unstable_mode_per_cm": "68i", "that_mode_mostly_changes": ["O5–Si6"], "free_energy_at_25_C_kJ_per_mol": {"ωB97M-V": -44.5, "PBE0-D3(BJ)": -24.0, "r²SCAN-D4": -50.7, "LC-ωPBE-D3(BJ)": -30.1, "ωB97M-V in C-PCM": -55.4}, "energy_without_thermal_terms_by_ωB97M-V_kJ_per_mol": -138.2, "centre": "Si6", "centre's_charge": 2.04, "centre's_neighbours": [{"atoms": "Si6–O5", "group": "OH(Sn), which leaves", "length_ang": 2.896, "bond_order": 0.07, "charge": -0.93, "hydrogen_bonds_accepted": 0}, {"atoms": "Si6–F7", "group": "F", "length_ang": 1.705, "bond_order": 0.49, "charge": -0.6, "hydrogen_bonds_accepted": 1, "angle_from_the_leaving_atom": 86}, {"atoms": "Si6–F8", "group": "F", "length_ang": 1.631, "bond_order": 0.59, "charge": -0.61, "hydrogen_bonds_accepted": 0, "angle_from_the_leaving_atom": 175}, {"atoms": "Si6–F9", "group": "F", "length_ang": 1.68, "bond_order": 0.54, "charge": -0.64, "hydrogen_bonds_accepted": 0, "angle_from_the_leaving_atom": 86}, {"atoms": "Si6–F10", "group": "F", "length_ang": 1.646, "bond_order": 0.58, "charge": -0.61, "hydrogen_bonds_accepted": 0, "angle_from_the_leaving_atom": 70}, {"atoms": "Si6–O11", "group": "OH", "length_ang": 1.688, "bond_order": 0.66, "charge": -0.87, "hydrogen_bonds_accepted": 1, "angle_from_the_leaving_atom": 75}]}, {"point": "the products' complex", "molecules": "SnH₈O₆ + SiHOF₄⁻", "free_energy_at_25_C_kJ_per_mol": {"ωB97M-V": -56.3, "PBE0-D3(BJ)": -39.7, "r²SCAN-D4": -63.5, "LC-ωPBE-D3(BJ)": -43.9, "ωB97M-V in C-PCM": -63.1}, "energy_without_thermal_terms_by_ωB97M-V_kJ_per_mol": -146.6, "centre": "Si6", "centre's_charge": 2.04, "centre's_neighbours": [{"atoms": "Si6–O5", "group": "OH₂(Sn), which leaves", "length_ang": 3.795, "bond_order": 0, "charge": -0.71, "hydrogen_bonds_accepted": 0}, {"atoms": "Si6–F7", "group": "F", "length_ang": 1.633, "bond_order": 0.6, "charge": -0.6, "hydrogen_bonds_accepted": 0}, {"atoms": "Si6–F8", "group": "F", "length_ang": 1.737, "bond_order": 0.47, "charge": -0.61, "hydrogen_bonds_accepted": 1}, {"atoms": "Si6–F9", "group": "F", "length_ang": 1.638, "bond_order": 0.59, "charge": -0.61, "hydrogen_bonds_accepted": 0}, {"atoms": "Si6–F10", "group": "F", "length_ang": 1.681, "bond_order": 0.53, "charge": -0.65, "hydrogen_bonds_accepted": 0}, {"atoms": "Si6–O11", "group": "OH", "length_ang": 1.651, "bond_order": 0.73, "charge": -0.92, "hydrogen_bonds_accepted": 1}]}], "barrier": {"at_25_C_kJ_per_mol": {"ωB97M-V": 30.4, "PBE0-D3(BJ)": 30.5, "r²SCAN-D4": 32.0, "LC-ωPBE-D3(BJ)": 35.6, "ωB97M-V in C-PCM": 32.4}, "range_over_the_methods_kJ_per_mol": 5.2, "that_range_as_percent_of_ωB97M-V's_barrier": 17, "by_ωB97M-V_it_runs": "from intermediate 3 to saddle 5", "its_parts_by_ωB97M-V_kJ_per_mol": {"energy_in_a_vacuum": 10.5, "the_continuum": 19.5, "zero_point_energy": 0.7, "thermal_enthalpy": -0.3, "minus_T_times_entropy": 0.0}, "the_same_rise_by_the_structures'_B3LYP-D4_kJ_per_mol": 30.1}, "rates": [{"celsius": 25, "barrier_by_ωB97M-V_kJ_per_mol": 30.4, "log10_of_the_rate_per_second_with_1_mol_per_L_of_etchant": {"ωB97M-V": 7.5, "PBE0-D3(BJ)": 7.4, "r²SCAN-D4": 7.2, "LC-ωPBE-D3(BJ)": 6.6, "ωB97M-V in C-PCM": 7.1}}, {"celsius": 80, "barrier_by_ωB97M-V_kJ_per_mol": 30.4, "log10_of_the_rate_per_second_with_1_mol_per_L_of_etchant": {"ωB97M-V": 8.4, "PBE0-D3(BJ)": 8.3, "r²SCAN-D4": 8.1, "LC-ωPBE-D3(BJ)": 7.6, "ωB97M-V in C-PCM": 8.1}}], "other_minima": [{"point": "intermediate 5", "what": "an adduct", "molecules": "SiSnH₉O₇F₃ + F⁻", "free_energy_at_25_C_kJ_per_mol": {"ωB97M-V": -36.7, "PBE0-D3(BJ)": -25.7, "r²SCAN-D4": -48.5, "LC-ωPBE-D3(BJ)": -32.2, "ωB97M-V in C-PCM": -51.7}, "energy_without_thermal_terms_by_ωB97M-V_kJ_per_mol": -133.7, "centre": "Si6", "centre's_charge": 1.98, "centre's_neighbours": [{"atoms": "Si6–O5", "group": "O(Sn), which leaves", "length_ang": 1.636, "bond_order": 0.76, "charge": -1.05, "hydrogen_bonds_accepted": 0}, {"atoms": "Si6–F7", "group": "F", "length_ang": 1.751, "bond_order": 0.45, "charge": -0.63, "hydrogen_bonds_accepted": 1, "angle_from_the_leaving_atom": 94}, {"atoms": "Si6–F8", "group": "F", "length_ang": 1.706, "bond_order": 0.51, "charge": -0.65, "hydrogen_bonds_accepted": 0, "angle_from_the_leaving_atom": 95}, {"atoms": "Si6–F9", "group": "F", "length_ang": 1.643, "bond_order": 0.59, "charge": -0.6, "hydrogen_bonds_accepted": 0, "angle_from_the_leaving_atom": 119}, {"atoms": "Si6–O11", "group": "OH", "length_ang": 1.693, "bond_order": 0.65, "charge": -0.89, "hydrogen_bonds_accepted": 1, "angle_from_the_leaving_atom": 117}]}], "ways_into_side_wells": [{"from": "the reactants' complex", "to": "an adduct", "point": "saddle 6", "what": "Between the two ends of its descents, Si6–O11 forms and H15 moves from F10 to O3.", "unstable_mode_per_cm": "64i", "that_mode_mostly_changes": ["Si6–O11"], "free_energy_at_25_C_kJ_per_mol": {"ωB97M-V": -25.5, "PBE0-D3(BJ)": -11.0, "r²SCAN-D4": -35.6, "LC-ωPBE-D3(BJ)": -15.8, "ωB97M-V in C-PCM": -44.1}, "energy_without_thermal_terms_by_ωB97M-V_kJ_per_mol": -110.4, "centre": "Si6", "centre's_charge": 2.04, "centre's_neighbours": [{"atoms": "Si6–O5", "group": "O(Sn), which leaves", "length_ang": 1.577, "bond_order": 0.9, "charge": -1.05, "hydrogen_bonds_accepted": 0}, {"atoms": "Si6–F7", "group": "F", "length_ang": 1.608, "bond_order": 0.62, "charge": -0.59, "hydrogen_bonds_accepted": 0, "angle_from_the_leaving_atom": 120}, {"atoms": "Si6–F8", "group": "F", "length_ang": 1.608, "bond_order": 0.62, "charge": -0.58, "hydrogen_bonds_accepted": 0, "angle_from_the_leaving_atom": 119}, {"atoms": "Si6–F9", "group": "F", "length_ang": 1.637, "bond_order": 0.58, "charge": -0.61, "hydrogen_bonds_accepted": 0, "angle_from_the_leaving_atom": 104}, {"atoms": "Si6–O11", "group": "OH₂", "length_ang": 2.369, "bond_order": 0.19, "charge": -0.79, "hydrogen_bonds_accepted": 0, "angle_from_the_leaving_atom": 86}], "other_changing_bonds": [{"atoms": "O3–H15", "length_ang": 1.171, "bond_order": 0.46}, {"atoms": "F10–H15", "length_ang": 1.179, "bond_order": 0.37}]}, {"from": "an adduct", "to": "intermediate 5", "point": "saddle 7", "what": "Between the two ends of its descents, H15 moves from O3 to F10 and H19 moves from O11 to O12.", "unstable_mode_per_cm": "666i", "that_mode_mostly_changes": ["O11–H19", "O12–H19"], "free_energy_at_25_C_kJ_per_mol": {"ωB97M-V": -28.6, "PBE0-D3(BJ)": -20.7, "r²SCAN-D4": -46.0, "LC-ωPBE-D3(BJ)": -26.6, "ωB97M-V in C-PCM": -43.7}, "energy_without_thermal_terms_by_ωB97M-V_kJ_per_mol": -107.8, "centre": "Si6", "centre's_charge": 1.99, "centre's_neighbours": [{"atoms": "Si6–O5", "group": "O(Sn), which leaves", "length_ang": 1.627, "bond_order": 0.79, "charge": -1.06, "hydrogen_bonds_accepted": 0}, {"atoms": "Si6–F7", "group": "F", "length_ang": 1.646, "bond_order": 0.57, "charge": -0.61, "hydrogen_bonds_accepted": 0, "angle_from_the_leaving_atom": 118}, {"atoms": "Si6–F8", "group": "F", "length_ang": 1.649, "bond_order": 0.58, "charge": -0.61, "hydrogen_bonds_accepted": 0, "angle_from_the_leaving_atom": 119}, {"atoms": "Si6–F9", "group": "F", "length_ang": 1.697, "bond_order": 0.53, "charge": -0.65, "hydrogen_bonds_accepted": 0, "angle_from_the_leaving_atom": 94}, {"atoms": "Si6–O11", "group": "OH", "length_ang": 1.821, "bond_order": 0.48, "charge": -0.82, "hydrogen_bonds_accepted": 1, "angle_from_the_leaving_atom": 96}], "other_changing_bonds": [{"atoms": "O3–H15", "length_ang": 1.239, "bond_order": 0.4}, {"atoms": "F10–H15", "length_ang": 1.115, "bond_order": 0.43}, {"atoms": "O11–H19", "length_ang": 1.231, "bond_order": 0.4}, {"atoms": "O12–H19", "length_ang": 1.186, "bond_order": 0.44}]}, {"from": "intermediate 4", "to": "an adduct", "point": "saddle 8", "what": "Between the two ends of its descents, Si6–F10 breaks and H16 moves from O4 to F10.", "unstable_mode_per_cm": "42i", "that_mode_mostly_changes": ["Si6–F10"], "free_energy_at_25_C_kJ_per_mol": {"ωB97M-V": -23.9, "PBE0-D3(BJ)": -9.4, "r²SCAN-D4": -33.0, "LC-ωPBE-D3(BJ)": -16.2, "ωB97M-V in C-PCM": -42.1}, "energy_without_thermal_terms_by_ωB97M-V_kJ_per_mol": -112.1, "centre": "Si6", "centre's_charge": 2.01, "centre's_neighbours": [{"atoms": "Si6–O5", "group": "OH(Sn), which leaves", "length_ang": 1.765, "bond_order": 0.54, "charge": -0.84, "hydrogen_bonds_accepted": 0}, {"atoms": "Si6–F7", "group": "F", "length_ang": 1.677, "bond_order": 0.55, "charge": -0.63, "hydrogen_bonds_accepted": 0, "angle_from_the_leaving_atom": 165}, {"atoms": "Si6–F8", "group": "F", "length_ang": 1.631, "bond_order": 0.58, "charge": -0.61, "hydrogen_bonds_accepted": 0, "angle_from_the_leaving_atom": 98}, {"atoms": "Si6–F9", "group": "F", "length_ang": 1.658, "bond_order": 0.57, "charge": -0.61, "hydrogen_bonds_accepted": 0, "angle_from_the_leaving_atom": 87}, {"atoms": "Si6–F10", "group": "FH", "length_ang": 2.903, "bond_order": 0.05, "charge": -0.59, "hydrogen_bonds_accepted": 0, "angle_from_the_leaving_atom": 80}, {"atoms": "Si6–O11", "group": "OH", "length_ang": 1.688, "bond_order": 0.65, "charge": -0.86, "hydrogen_bonds_accepted": 1, "angle_from_the_leaving_atom": 87}], "other_changing_bonds": [{"atoms": "O4–H16", "length_ang": 1.369, "bond_order": 0.29}, {"atoms": "F10–H16", "length_ang": 1.031, "bond_order": 0.53}]}, {"from": "an adduct", "to": "intermediate 5", "point": "saddle 9", "what": "Between the two ends of its descents, H16 moves from O5 to F10.", "unstable_mode_per_cm": "353i", "that_mode_mostly_changes": ["O5–H16"], "free_energy_at_25_C_kJ_per_mol": {"ωB97M-V": -17.0, "PBE0-D3(BJ)": 5.3, "r²SCAN-D4": -18.3, "LC-ωPBE-D3(BJ)": -2.9, "ωB97M-V in C-PCM": -26.5}, "energy_without_thermal_terms_by_ωB97M-V_kJ_per_mol": -102.1, "centre": "Si6", "centre's_charge": 1.97, "centre's_neighbours": [{"atoms": "Si6–O5", "group": "O(Sn), which leaves", "length_ang": 1.631, "bond_order": 0.77, "charge": -1.05, "hydrogen_bonds_accepted": 1}, {"atoms": "Si6–F7", "group": "F", "length_ang": 1.645, "bond_order": 0.58, "charge": -0.61, "hydrogen_bonds_accepted": 0, "angle_from_the_leaving_atom": 119}, {"atoms": "Si6–F8", "group": "F", "length_ang": 1.744, "bond_order": 0.45, "charge": -0.64, "hydrogen_bonds_accepted": 1, "angle_from_the_leaving_atom": 89}, {"atoms": "Si6–F9", "group": "F", "length_ang": 1.736, "bond_order": 0.47, "charge": -0.64, "hydrogen_bonds_accepted": 1, "angle_from_the_leaving_atom": 94}, {"atoms": "Si6–O11", "group": "OH", "length_ang": 1.669, "bond_order": 0.71, "charge": -0.93, "hydrogen_bonds_accepted": 0, "angle_from_the_leaving_atom": 124}], "other_changing_bonds": [{"atoms": "O5–H16", "length_ang": 1.998, "bond_order": 0.04}, {"atoms": "F10–H16", "length_ang": 0.961, "bond_order": 0.66}]}], "net_reaction": {"about": "That bond's reaction with the neutral reagent, between separate molecules in the continuum with no explicit water, each at 1 mol/L but for water, which is pure. Against eight measured equilibria, ωB97M-V's net reactions are 28 kJ/mol (109%) too favourable for the four in which HF replaces a borate's OH, and 6 (47%) off on average for the rest. Against the NBS tables (Wagman et al., J. Phys. Chem. Ref. Data 11, Suppl. 2, 1982), ωB97M-V in SMD hydrates a lone HF 14 kJ/mol (43%) too weakly, and a water 4 kJ/mol (16%) too strongly, which by itself makes the side with HF too high.", "smiles": "F + [OH][Sn]([OH])([OH])[O][Si](F)(F)F >> F[Si](F)(F)F + [OH][Sn]([OH])([OH])[OH]", "free_energy_at_25_C_kJ_per_mol": {"ωB97M-V": -10.5, "PBE0-D3(BJ)": -10.0, "r²SCAN-D4": -16.0, "LC-ωPBE-D3(BJ)": -6.0, "CCSD(T)": -12.8, "ωB97M-V in C-PCM": -9.4}, "energy_without_thermal_terms_by_ωB97M-V_kJ_per_mol": 2.0}, "starts_in_the_search": 10595, "series": ["SiF₃ bound to a metal through O, in which what changes is the group that leaves", "SiF₃–OSn(OH)₃ with each etchant"], "structures_ang": {"the separate cluster": ["O 2.213 0.956 -1.183", "Sn 0.502 0.003 -1.011", "O 0.722 -1.949 -1.141", "O -1.029 0.568 -2.116", "O 0.092 0.441 0.887", "Si -0.738 0.092 2.177", "F -1.473 1.366 2.779", "F 0.172 -0.476 3.351", "F -1.869 -0.999 1.928", "H 2.603 0.844 -2.068", "H -0.103 -2.384 -1.420", "H -1.092 1.538 -2.183"], "the reactants' complex": ["O 0.553 2.471 -1.760", "Sn -0.238 1.304 -0.294", "O 1.504 -0.075 -0.633", "O -1.963 2.366 -0.175", "O -0.917 -0.190 0.977", "Si -0.503 -0.781 2.363", "F 1.065 -0.978 2.596", "F -0.983 0.090 3.615", "F -1.140 -2.224 2.615", "F -1.374 -2.260 -1.562", "O 0.852 -2.573 -0.312", "O -1.185 0.098 -1.789", "O 0.773 2.084 1.293", "H 1.430 2.149 -2.019", "H 2.243 0.136 -0.038", "H -1.910 3.003 0.553", "H 1.224 2.904 1.037", "H 1.306 -1.066 -0.506", "H -0.851 0.286 -2.681", "H -1.270 -0.994 -1.680", "H -0.024 -2.554 -0.797", "H 1.409 -3.195 -0.803"], "saddle 1": ["O -2.470 1.144 0.230", "Sn -1.257 -0.340 -0.450", "O 0.052 1.195 -1.373", "O -2.225 -1.974 0.263", "O -0.069 -0.163 1.205", "Si 0.655 0.850 2.174", "F 0.323 2.421 2.120", "F 2.169 0.549 2.617", "F -0.033 0.552 3.629", "F 1.824 1.498 0.311", "O 2.787 -0.760 -0.539", "O 0.407 -1.655 -1.125", "O -1.997 -0.529 -2.331", "H -3.201 1.290 -0.390", "H 0.813 1.417 -0.717", "H -2.063 -2.073 1.215", "H -2.734 -1.159 -2.334", "H -0.421 2.024 -1.553", "H 0.385 -1.817 -2.083", "H 1.347 -1.340 -0.904", "H 2.525 0.124 -0.161", "H 3.183 -1.252 0.197"], "intermediate 1": ["O 0.711 -0.266 -2.235", "Sn -0.779 -0.319 -0.837", "O -2.158 -0.119 0.959", "O -1.598 -2.134 -1.203", "O 0.508 -1.081 0.498", "Si 1.123 -0.844 1.974", "F 2.733 -0.689 1.390", "F -0.435 -0.942 2.760", "F 1.594 -2.130 2.866", "F 1.285 0.637 2.660", "O 2.557 1.155 -0.757", "O 0.011 1.677 -0.070", "O -2.099 0.874 -1.805", "H 0.413 0.172 -3.048", "H -2.476 0.784 1.128", "H -2.255 -2.079 -1.915", "H -2.955 0.425 -1.893", "H -1.657 -0.399 1.768", "H -0.381 2.445 -0.518", "H 0.994 1.706 -0.256", "H 2.784 0.527 -0.043", "H 2.081 0.600 -1.423"], "saddle 2": ["O -0.528 -2.448 -0.382", "Sn -0.866 -0.525 0.808", "O 0.749 -1.067 1.907", "O -2.372 -0.189 -0.508", "O 0.517 0.476 -0.539", "Si 1.425 0.193 -1.878", "F 2.469 1.482 -1.537", "F 2.696 -0.840 -1.809", "F 1.065 0.898 -3.313", "F 0.450 -1.144 -2.385", "O 0.704 2.564 0.676", "O -2.038 -1.625 2.055", "O -1.059 1.292 1.836", "H -0.130 -2.182 -1.247", "H 1.550 -0.689 1.514", "H -2.068 0.397 -1.218", "H -1.945 1.670 1.716", "H 1.518 2.625 1.203", "H -0.067 2.187 1.306", "H -2.944 -1.679 1.715", "H 0.755 1.636 0.033", "H 0.120 -3.032 0.048"], "intermediate 2": ["O -0.411 -2.481 -0.200", "Sn -0.971 -0.548 0.849", "O 0.551 -0.949 2.109", "O -2.177 -0.358 -0.761", "O 0.721 0.363 -0.502", "Si 1.324 0.275 -2.066", "F 2.024 1.797 -1.921", "F 2.790 -0.378 -2.363", "F 0.445 0.786 -3.339", "F 0.637 -1.274 -2.254", "O 1.105 2.487 1.038", "O -2.244 -1.614 2.006", "O -1.230 1.341 1.609", "H 0.037 -2.240 -1.046", "H 1.391 -0.631 1.745", "H -2.105 0.532 -1.140", "H -1.961 1.802 1.167", "H 1.743 2.329 1.750", "H 0.222 2.208 1.406", "H -3.129 -1.637 1.610", "H 1.004 1.190 -0.006", "H 0.232 -3.002 0.310"], "saddle 3": ["O 1.619 1.128 0.732", "Sn 0.344 1.003 -1.137", "O 1.732 2.114 -2.107", "O 1.402 -0.727 -1.348", "O -1.062 -0.295 0.176", "Si -1.416 -0.781 1.777", "F -2.229 -2.105 1.149", "F -0.357 0.425 2.307", "F -2.750 0.003 2.274", "F -0.922 -1.705 3.036", "O 1.092 -2.190 0.944", "O -1.046 0.642 -2.577", "O -0.622 2.568 -0.309", "H 2.351 0.486 0.746", "H 1.484 3.052 -2.107", "H 1.092 -1.216 -2.127", "H -1.500 2.301 0.003", "H 0.740 -3.060 0.707", "H 1.197 -1.718 0.080", "H -0.703 0.035 -3.251", "H -1.498 -0.869 -0.476", "H 1.051 0.908 1.506"], "intermediate 3": ["O 0.894 -1.020 -2.500", "Sn 1.277 -0.102 -0.728", "O 2.268 -1.685 0.056", "O -0.127 1.572 -1.393", "O -0.660 -0.856 -0.054", "Si -2.014 -0.416 1.074", "F -1.913 1.194 0.496", "F -3.207 0.040 2.163", "F -3.132 -0.841 -0.102", "F -1.967 -1.972 1.722", "O -0.725 0.095 2.314", "O 1.317 0.812 1.125", "O 2.800 1.091 -1.355", "H 0.299 -0.485 -3.047", "H 2.332 -2.402 -0.594", "H 0.284 2.453 -1.377", "H 2.990 0.924 -2.292", "H 1.377 1.779 1.058", "H 0.180 0.444 1.873", "H -0.491 -0.615 2.934", "H -0.900 -1.608 -0.616", "H -0.884 1.598 -0.756"], "saddle 4": ["O 0.456 -1.942 2.147", "Sn -0.756 -0.668 1.150", "O -0.895 0.523 2.778", "O -2.554 -1.602 1.264", "O 0.935 0.507 0.454", "Si 1.692 1.131 -1.081", "F 0.120 1.672 -1.583", "F 2.331 1.644 -2.553", "F 1.961 2.627 -0.349", "F 3.192 0.570 -0.549", "O 1.326 -0.484 -1.813", "O -1.814 0.933 -0.037", "O -0.452 -1.652 -0.693", "H 0.729 -2.675 1.574", "H -1.341 1.356 2.560", "H -3.013 -1.340 2.077", "H -1.253 -1.700 -1.239", "H -1.185 1.309 -0.709", "H 1.207 -0.452 -2.774", "H -2.588 0.603 -0.524", "H 1.480 0.739 1.221", "H 0.422 -1.099 -1.320"], "intermediate 4": ["O -2.654 -0.786 0.445", "Sn -1.314 0.376 -0.517", "O -1.970 2.133 0.243", "O -2.109 0.458 -2.376", "O 0.012 0.153 1.134", "Si 1.732 -0.471 1.532", "F 2.310 0.378 0.138", "F 1.096 -1.301 2.868", "F 3.306 -0.953 1.909", "F 1.901 0.941 2.458", "O 1.448 -1.856 0.484", "O 0.479 1.469 -1.334", "O -0.276 -1.387 -1.249", "H -3.385 -1.018 -0.149", "H -1.398 2.867 -0.033", "H -2.660 1.252 -2.462", "H 0.135 -1.277 -2.123", "H 1.290 1.130 -0.867", "H 1.173 -2.636 0.986", "H 0.624 1.339 -2.287", "H -0.222 0.843 1.775", "H 0.484 -1.655 -0.573"], "saddle 5": ["O 0.174 -2.456 2.095", "Sn -0.647 -0.766 1.328", "O -0.858 0.429 2.967", "O -2.469 -1.651 1.378", "O 1.096 0.110 0.768", "Si 1.583 1.306 -1.825", "F -0.108 1.515 -1.897", "F 1.847 2.096 -3.227", "F 3.206 0.997 -1.519", "F 1.612 2.468 -0.660", "O 1.309 -0.327 -2.153", "O -1.712 0.896 0.131", "O -0.492 -1.611 -0.745", "H 1.130 -2.342 2.210", "H -1.642 0.170 3.475", "H -3.152 -1.039 1.064", "H -1.336 -1.645 -1.225", "H -1.868 1.683 0.680", "H 2.114 -0.866 -2.114", "H -1.157 1.199 -0.629", "H 1.207 0.955 1.230", "H 0.164 -1.119 -1.331"], "the products' complex": ["O 0.398 3.344 0.493", "Sn 0.408 1.639 -0.602", "O 1.976 1.944 -1.860", "O 1.400 0.436 0.730", "O -1.440 0.929 0.552", "Si -0.676 -2.740 1.153", "F 0.180 -4.073 1.550", "F 0.439 -2.483 -0.154", "F -1.857 -2.902 0.030", "F -1.786 -3.073 2.370", "O -0.339 -1.258 1.799", "O -0.958 2.425 -1.862", "O 0.043 -0.342 -1.660", "H 0.990 3.276 1.258", "H 2.776 1.519 -1.512", "H 1.797 0.971 1.436", "H 0.579 -0.420 -2.467", "H -1.271 0.117 1.091", "H 0.423 -0.737 1.414", "H -1.108 1.845 -2.624", "H -2.208 0.735 -0.011", "H 0.233 -1.154 -1.124"], "intermediate 5": ["O 1.967 -1.809 -0.905", "Sn 0.403 -1.058 0.107", "O -1.354 -0.329 1.240", "O -0.928 -0.898 -1.683", "O 0.908 0.864 -0.191", "Si 0.169 2.110 -0.951", "F -1.295 1.974 -0.001", "F 1.491 2.459 -1.972", "F 0.317 3.622 -0.324", "F -0.383 -0.393 3.544", "O -0.792 1.717 -2.288", "O 1.383 -1.047 2.043", "O -0.306 -2.911 0.404", "H 2.537 -1.091 -1.222", "H -1.103 -0.293 2.230", "H -1.820 -1.269 -1.568", "H -1.151 -2.891 0.880", "H 2.134 -0.431 2.091", "H -0.321 1.795 -3.132", "H 0.683 -0.755 2.793", "H -1.503 0.600 0.937", "H -1.037 0.033 -2.032"], "saddle 6": ["O 2.613 0.765 -0.641", "Sn 1.068 0.087 0.482", "O 1.138 -1.896 -0.265", "O 0.865 2.278 1.152", "O -0.224 0.545 -1.049", "Si -1.709 0.866 -1.472", "F -2.723 1.549 -0.427", "F -2.450 -0.095 -2.528", "F -1.554 2.157 -2.465", "F -0.815 -2.948 -1.041", "O -2.335 -0.968 -0.109", "O -0.547 -0.171 1.705", "O 2.310 -0.307 2.046", "H 2.292 1.025 -1.518", "H 0.168 -2.430 -0.645", "H -0.018 2.506 1.492", "H 3.237 -0.217 1.775", "H -1.879 -1.757 -0.489", "H -1.803 -0.769 0.704", "H -0.303 -0.648 2.513", "H 1.613 -2.501 0.327", "H 1.057 2.928 0.454"], "saddle 7": ["O 2.805 0.629 -0.516", "Sn 1.110 0.060 0.427", "O 1.128 -1.951 -0.164", "O 0.722 2.212 1.122", "O -0.047 0.585 -1.144", "Si -1.622 0.593 -1.548", "F -2.635 1.604 -0.733", "F -2.165 -0.432 -2.720", "F -1.441 1.786 -2.740", "F -0.861 -2.978 -0.889", "O -2.129 -0.675 -0.342", "O -0.679 -0.357 1.547", "O 2.196 -0.164 2.118", "H 2.604 0.890 -1.428", "H 0.087 -2.508 -0.536", "H 0.541 2.833 0.396", "H 1.637 -0.498 2.836", "H -1.845 -1.577 -0.618", "H -1.495 -0.510 0.700", "H -0.948 0.376 2.124", "H 1.586 -2.525 0.471", "H 1.449 2.604 1.636"], "saddle 8": ["O 0.850 -2.371 -1.221", "Sn 1.316 -0.781 -0.052", "O 2.438 0.137 -1.476", "O 1.402 0.842 1.230", "O -0.366 0.343 -1.017", "Si -1.930 1.120 -0.762", "F -3.191 2.090 -0.231", "F -2.742 0.364 -1.959", "F -1.310 2.445 -1.543", "F -0.333 2.500 1.230", "O -2.092 0.162 0.618", "O -0.276 -1.467 1.350", "O 2.705 -1.773 1.040", "H -0.542 -2.386 1.174", "H 2.842 0.945 -1.123", "H 0.407 1.783 1.238", "H 2.897 -2.637 0.644", "H -2.837 0.392 1.193", "H 1.596 0.573 2.142", "H -1.087 -0.890 1.156", "H 0.095 0.743 -1.773", "H 0.157 -2.135 -1.856"], "saddle 9": ["O 2.398 0.417 -0.396", "Sn 0.721 0.084 0.682", "O 1.282 -2.059 0.159", "O 0.431 1.980 1.342", "O -0.514 -0.032 -0.904", "Si -1.952 0.584 -1.363", "F -3.324 -0.056 -0.717", "F -2.027 -0.630 -2.613", "F -1.982 1.797 -0.121", "F -0.073 -2.373 -2.262", "O -2.131 1.748 -2.546", "O -0.471 -0.888 2.001", "O 2.286 -0.239 2.354", "H -0.427 2.259 0.973", "H 0.922 -2.700 0.796", "H -0.609 -1.581 -2.163", "H 3.080 0.315 2.264", "H -2.164 2.648 -2.190", "H -0.801 -0.257 2.659", "H 1.954 -0.091 3.256", "H 2.512 1.374 -0.505", "H 0.888 -2.299 -0.708"]}, "run_times": ["search by a learned potential (OrbMol-v2) plus a model of solvation, 6 runs (10 to 22 atoms): 83 to 2,651 s each on 16 vCPUs (AMD EPYC, Intel Xeon).", "convergence of saddles, with the descents to their ends, by B3LYP-D4 in C-PCM water, in PySCF, 11 runs (22 atoms): 416 to 1,162 s each on 8 vCPUs (AMD EPYC, Intel Xeon).", "relaxation of the lowest candidates by B3LYP-D4 in C-PCM water, in PySCF, 10 runs (12 to 22 atoms): 72 to 699 s each on 8 vCPUs (AMD EPYC, Intel Xeon).", "vibrations by B3LYP-D4 in C-PCM water, in PySCF, 18 runs (12 to 22 atoms): 145 to 1,393 s each on 16 vCPUs (AMD EPYC, Intel Xeon).", "def2-TZVPD single points in PySCF, in four functionals in SMD water, and in ωB97M-V also in C-PCM and a vacuum, 24 runs (2 to 22 atoms): 11 to 1,525 s each on 4 vCPUs (AMD EPYC, Intel Xeon).", "relaxation of the lowest candidates by B3LYP-D4 in C-PCM water, in PySCF, 4 runs (2 to 10 atoms): 12 to 149 s each on 4 vCPUs (AMD EPYC, Intel Xeon).", "vibrations by B3LYP-D4 in C-PCM water, in PySCF, 4 runs (2 to 10 atoms): 7 to 149 s each on 4 vCPUs (AMD EPYC, Intel Xeon).", "search by a learned potential (OrbMol-v2) plus a model of solvation, 3 runs (2 to 9 atoms): 11 to 143 s each on 4 vCPUs (AMD EPYC, Intel Xeon)."]}